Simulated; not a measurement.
{"material": "amorphous C₄₀H₃₈Si₂₂ at 1.772 g/cm³", "nominal_atomic_percent": {"C": 40.0, "H": 38.0, "Si": 22.0}, "how_its_cells_were_made": "Learned potentials (NEPs) cooled 6 melts of about 137 atoms (starting temperature 3300 to 4000 K) at 7.2 to 33 K/ps, at the stated density. Of several coolings of each, the amorphous one of lowest energy was annealed by the learned potential PET-MAD. The amorphous ones were 6 from the NEP fitted to PBEsol. VASP, in r²SCAN+rVV10 without spin, then relaxed each glass's atoms at 0 K. Springs hindered gas molecules from forming while it was hot. The density is an input. So fast a quench leaves far more dangling bonds than a real film has, and the composition may really crystallise or unmix.", "remarks": ["Some of these results are doubtful; see the notes after them."], "cell": "Number 4 of 5. One cell's values scatter about the glass's.", "atoms_in_the_cell": {"C": 54, "H": 52, "Si": 30}, "structure": {"method": "A learned potential's quench, last relaxed in r²SCAN+rVV10 by our DFT code.", "cubic_cell_side_angstrom": 11.309, "positions_angstrom": {"C": [[9.88, 0.2, 0.05], [11.08, 2.45, 3.24], [8.38, 8.24, 0.91], [3.43, 0.4, 8.87], [7.38, 5.78, 11.13], [2.29, 9.5, 1.38], [10.96, 6.77, 11.03], [8.07, 0.95, 3.06], [6.52, 2.78, 10.52], [10.71, 8.72, 2.96], [9.56, 5.1, 1.71], [1.07, 3.99, 0.82], [0.75, 6.91, 5.02], [7.71, 4.48, 5.3], [2.26, 1.33, 1.18], [10.65, 11.02, 5.25], [4.1, 5.0, 1.27], [11.06, 6.26, 8.05], [1.15, 10.96, 3.2], [5.52, 8.89, 1.52], [1.62, 6.72, 2.02], [4.67, 4.52, 6.62], [10.36, 10.17, 0.6], [6.23, 9.08, 4.25], [4.59, 4.11, 8.11], [4.53, 0.07, 2.94], [7.78, 10.98, 2.17], [1.75, 1.44, 5.48], [1.41, 8.33, 5.13], [5.11, 6.11, 4.85], [6.99, 6.12, 7.68], [9.94, 4.11, 10.26], [4.56, 8.16, 8.49], [10.14, 3.23, 6.59], [3.96, 5.82, 5.94], [10.28, 1.5, 0.79], [10.15, 5.42, 3.16], [7.73, 1.82, 10.66], [9.2, 7.02, 5.78], [4.66, 7.81, 1.95], [7.57, 4.74, 8.25], [7.56, 8.7, 8.44], [10.23, 7.36, 10.05], [7.31, 6.37, 3.03], [7.12, 10.13, 10.47], [5.22, 4.03, 1.61], [8.62, 3.73, 1.5], [6.21, 6.83, 10.74], [9.75, 6.66, 8.81], [7.11, 2.21, 7.37], [2.0, 4.54, 3.76], [2.75, 8.01, 4.35], [11.03, 4.28, 5.84], [8.22, 9.62, 9.51]], "H": [[3.76, 3.43, 8.32], [0.21, 5.34, 8.43], [9.55, 7.97, 5.36], [1.6, 3.79, 11.19], [7.26, 9.04, 4.63], [0.73, 4.17, 6.27], [4.4, 8.98, 9.19], [4.46, 3.66, 5.98], [3.47, 7.16, 10.91], [6.27, 10.58, 9.93], [10.14, 0.29, 10.3], [7.31, 3.76, 4.58], [7.16, 1.56, 3.11], [4.41, 0.2, 4.03], [5.58, 2.27, 10.78], [10.09, 2.3, 6.01], [5.07, 5.22, 4.21], [3.62, 8.47, 4.83], [2.05, 0.52, 5.99], [0.48, 7.04, 8.27], [6.98, 9.35, 7.77], [10.82, 11.1, 6.33], [3.96, 6.64, 6.67], [1.39, 6.99, 0.99], [1.66, 8.58, 6.17], [2.77, 10.87, 8.66], [6.44, 1.92, 6.56], [7.57, 1.29, 7.75], [5.6, 9.38, 5.09], [8.29, 0.67, 4.1], [10.58, 3.8, 9.43], [3.93, 0.23, 9.82], [10.62, 2.94, 7.53], [4.81, 1.06, 2.57], [4.17, 0.5, 8.08], [2.21, 1.05, 0.12], [8.0, 1.36, 9.69], [3.69, 7.49, 8.58], [4.43, 4.99, 8.75], [2.84, 1.32, 8.93], [9.58, 10.93, 5.08], [4.58, 8.58, 7.48], [2.64, 1.83, 4.98], [11.14, 7.46, 0.55], [2.54, 3.66, 4.11], [5.46, 4.06, 2.69], [8.71, 10.46, 8.99], [3.03, 2.11, 1.21], [1.45, 2.15, 6.25], [2.6, 9.23, 0.37], [6.88, 5.36, 2.98], [4.9, 2.98, 1.47]], "Si": [[0.04, 6.93, 3.2], [0.07, 4.13, 3.98], [0.48, 9.85, 1.77], [8.24, 6.45, 1.37], [5.77, 7.35, 3.6], [8.46, 7.3, 7.53], [0.4, 0.98, 4.26], [9.19, 9.5, 2.0], [9.47, 8.86, 10.77], [10.88, 5.01, 0.31], [6.06, 10.19, 2.73], [6.7, 8.58, 0.18], [4.56, 6.58, 0.45], [2.44, 6.09, 4.8], [6.86, 4.1, 0.59], [2.72, 11.13, 2.21], [2.83, 8.06, 2.48], [2.31, 4.97, 1.94], [10.84, 6.14, 6.19], [0.6, 2.25, 1.47], [0.32, 9.67, 4.32], [9.39, 2.15, 2.38], [6.31, 3.39, 8.68], [8.3, 3.62, 6.85], [8.61, 5.87, 4.36], [6.27, 5.38, 6.11], [6.2, 7.34, 8.91], [9.23, 2.78, 11.27], [8.64, 5.29, 9.65], [7.94, 0.16, 0.26]]}}, "density": {"method": "It's an input.", "g_per_cm3": 1.77}, "pressure": {"method": "The static pressure at that density, in r²SCAN+rVV10 by our DFT code.", "known_error": "It was within 1.5 GPa of VASP's in 19 films. It depends on the quench, and isn't a prediction of a deposited film's stress.", "gpa": -2.6}, "thermal_conductivity": {"method": "Calculated by the harmonic theory of Allen and Feldman, in r²SCAN+rVV10 without spin, by our plane-wave PAW DFT code. That relaxed the cell's atoms again at its volume, to 0.003 eV/Å, and found its force constants by perturbation theory, at 500 eV and the k-point (¼, ¼, ¼). They were interpolated to 4×4×4 wavevectors. The long-ranged forces of the Born charges are left out in this cell, where the filled and empty levels at that k-point, which may be a defect's, lie within 0.5 eV, and the levels there are smeared by 0.05 eV. A mode's diffusivity sums its couplings to the others by the heat flux, and we gave that sum's delta function a Gaussian's standard deviation of 1.8 meV, which is four spacings of the lower half of the modes. The modes have Bose–Einstein statistics, and the structure is frozen at every temperature. Anharmonicity, the long free paths of sound waves, any electrons' heat and a film's interfaces are left out.", "known_error": "It failed its check, and can read far too low. For 17 films of silicon nitride, silicon and carbon at room temperature, it gave a median 0.7 of the measured value, and 0.4 to 1.0 for eight in ten. It told them apart no better than one constant does. Hydrogenated silicon came out at a third of the measured value, and a bulk diamond-like carbon at under a tenth. Three carbon films read 0.8 to 1.5 at room temperature, and 0.4 to 0.9 at 100 K.", "cautions": ["Some of these results are doubtful; see the notes after them."], "at_300_k_w_per_m_k": 0.611, "along_x_y_and_z_at_300_k_w_per_m_k": [0.618, 0.647, 0.568], "by_temperature_w_per_m_k": {"100 K": 0.264, "150 K": 0.395, "200 K": 0.491, "250 K": 0.561, "300 K": 0.611, "400 K": 0.675, "500 K": 0.712, "600 K": 0.735}, "notes_on_the_results": {"cautions": ["In this cell, halving or doubling the Gaussian changes the value at 100 K by 12%."]}}, "notes_on_the_results": {"remarks": ["At this density 1 of the 6 melts ended with a large hole, or with no network that runs through the cell in all three directions, and is left out.", "The cells together hold free molecules, which a real film might lose: 1 CH4."]}, "run_times": ["r²SCAN+rVV10 relaxation, perturbation theory and Allen–Feldman sums in our DFT code (136 atoms): 761 s on 16 vCPUs (AMD EPYC)."]}